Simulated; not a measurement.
{"formula": "Sc4CoPd3", "space_group": "P4/mmm", "property": "plasma frequency and Fermi velocity", "method": {"name": "r²SCAN", "program": "The DFT code and BoltzTraP2 26.3.1", "known_error": "In our tests on 28 metals, its plasma frequencies missed the measured ones by 13% in the median and were mostly too high, most of all in the magnets Fe and FeSn, at 1.7 and 2.6 times the measured."}, "notes": ["BoltzTraP2 interpolated the bands from 1260 irreducible k-points. The sums over the Fermi surface are at 300 K, without spin–orbit coupling. The plasma frequency is Drude's, unscreened. All electrons are taken to have one mean free path λ, which isn't calculated. Correlations that make electrons heavier are left out.", "These are the figures of the magnetic order that is given, and can change much with that order.", "The remaining notes are on the crystal's structure and ground state.", "r²SCAN puts the magnetic metals Cr, Fe and Co too low in energy beside many of their compounds, so one that has been made can seem unstable, most of all where that element is among its competing phases.", "r²SCAN can give a metal moments that are too large, or that the real one lacks, and can choose the wrong order."], "structure": {"cell": {"a": 3.265, "c": 13.005}, "sites": [["Sc", "2g", 0, 0, 0.1166], ["Sc", "2g", 0, 0, 0.3723], ["Co", "1c", 0.5, 0.5, 0], ["Pd", "1d", 0.5, 0.5, 0.5], ["Pd", "2h", 0.5, 0.5, 0.2487]], "relaxed_in": "r²SCAN", "starting_structure": "a calculated one from the Alexandria database"}, "values": {"plasma_frequency_eV": 4.66, "rms_fermi_velocity_1e5_m_per_s": 5.21, "resistivity_times_mean_free_path_1e-16_ohm_m2": 13.0, "lowest_plasma_frequency_eV": 2.25, "highest_plasma_frequency_eV": 5.48, "resistivity_times_mean_free_path_along_best_axis_1e-16_ohm_m2": 9.88, "resistivity_times_mean_free_path_along_worst_axis_1e-16_ohm_m2": 34.2}, "ground_state": {"method": "r²SCAN", "program": "dft", "energy_above_hull_meV_per_atom": 7, "magnetic_order": "antiferromagnetic"}, "notes_on_the_results": {"notes": ["The plasma frequency is 5.48 eV in the ab plane and 2.25 along c, with a root mean square of 4.66. On their own k-mesh, these sums have 0.53 states per eV and atom at the Fermi level.", "The resistivity times λ is 9.88 × 10⁻¹⁶ Ω m² in the ab plane and 34.2 along c, with a harmonic mean of 13.0."]}, "run_times": {"this_property": ["r²SCAN single point with band energies, 13 runs (16 atoms, 324 k-points, spin-polarised): from 34 s (bands at 45 k-points) to 94 s (bands at 320 k-points) on 16 vCPUs (AMD EPYC), summing to 14 min.", "BoltzTraP2, band interpolation and Boltzmann transport, 5 runs (16 atoms, 26 bands): from 13 s (45 irreducible k-points) to 32 s (1,260 irreducible k-points) on 4 vCPUs (AMD EPYC), summing to 91 s.", "Together these used 3.9 vCPU-hours."]}}